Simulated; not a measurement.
{"formula": "Rb2ICl", "space_group": "R-3m", "property": "spin–orbit splittings at the band edges", "method": {"name": "r²SCAN with spin–orbit coupling", "program": "dft", "known_error": "In our tests on 11 semiconductors with no atom heavier than tellurium, r²SCAN's split-off energies were typically 5% under the measured ones (in Carrier and Wei, arXiv:cond-mat/0403409), while its gaps are usually too narrow, and its spin splittings have had only one test against measurement (Sakano et al., arXiv:1205.3005)."}, "notes": ["The bands, and so the gap, were made self-consistent with spin–orbit coupling, with no atom moved.", "The crystal has an inversion, which with time reversal keeps every level twofold, so no band's spins are split.", "The remaining notes are on the crystal's structure and ground state.", "The gap of a halide in r²SCAN+rVV10 is typically 25 to 35% too narrow, by our tests.", "With spin–orbit coupling a gap in r²SCAN+rVV10 is usually too narrow, so it needn't be nearer the real one than the gap without."], "caution": "Some of these results are doubtful; see the notes after them.", "structure": {"cell": {"a": 4.88, "c": 24.054}, "sites": [["Rb", "6c", 0, 0, 0.24], ["I", "3a", 0, 0, 0], ["Cl", "3b", 0, 0, 0.5]], "relaxed_in": "r²SCAN+rVV10", "starting_structure": "a calculated one from the Alexandria database"}, "values": {"r²SCAN_gap_without_the_coupling_eV": 4.42, "r²SCAN_gap_with_the_coupling_eV": 4.12, "valence_top_at": "Γ", "conduction_bottom_at": "Γ", "valence_spin_splitting_meV": 0, "valence_spin_splitting_coefficient_α_eV_Å": 0, "conduction_spin_splitting_meV": 0, "conduction_spin_splitting_coefficient_α_eV_Å": 0}, "ground_state": {"method": "r²SCAN+rVV10", "program": "dft", "energy_above_hull_meV_per_atom": 16, "magnetic_order": "none"}, "notes_on_the_results": {"notes": ["Without the coupling, the valence edge at Γ has three levels within 486 meV. With it, the second pair of levels there lies 314 meV lower than the first, and the third 1.13 eV lower. The closest fit to one threefold level has a split-off energy of 879 meV. That doesn't count as a value, since levels so far apart may be unrelated, and fit by chance.", "Without the coupling, the conduction edge isn't a threefold level that lies clear of the other bands, so it gets no split-off energy."]}, "run_times": {"this_property": ["r²SCAN single point, 2 runs (4 atoms): 5 s (64 k-points) and 7 s (256 k-points) on 4 vCPUs (Intel Xeon).", "r²SCAN single point with band energies, 2 runs (4 atoms, 64 k-points): 5 s (bands at 48 k-points) and 5 s (bands at 7 k-points) on 4 vCPUs (Intel Xeon).", "r²SCAN+SOC single point with band energies (4 atoms, 64 k-points, with a search for the band edges over many further k-points): 5 s on 16 vCPUs (AMD EPYC).", "Together these used 2.8 vCPU-minutes."]}}